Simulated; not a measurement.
{"material": "amorphous Ta₉₂Ti₈ oxide", "family": "optical oxide films and glasses", "design": {"base": "Ta", "second": "Ti", "second_percent": 8, "third": null, "third_percent": 0, "fourth": null, "fourth_percent": 0}, "nominal_atomic_percent": {"O": 71.1, "Ta": 26.59, "Ti": 2.31}, "method": "One cell of this glass, which learned potentials quenched from the melt and DFT then relaxed. One cell's values scatter about the glass's. Springs kept the hot anions from pairing. So fast a quench leaves more disorder than a real glass has, and the composition may really crystallise or unmix. VASP then calculated the cells in r²SCAN+rVV10 at one k-point, without spin. A cell counts as relaxed if no force is over 0.15 eV/Å. A learned potential proposes how the ions follow a strain or a field, and directions in which it slides are pinned. That can leave one cell's modulus a fifth too high. The moduli are Voigt's averages, an upper bound. Neighbours are counted within 1.32 times the cation's usual distance to its three nearest anions, and their means are over the cations. The mean bond length averages each kind of bond's median. The formation energy is from the elements' crystals and molecules, whose runs had their own cutoff and k-meshes, with no correction. The electrons' responses are plain r²SCAN's. The spectrum is of independent electrons on a finer mesh, with the empty bands raised by HSE06's shift. Tauc's line is fitted where α is 30,000 to 200,000 per cm, and no gap is given where it ends well below the cells' lowest transitions. The index is at 633 nm, from ε∞ in a finite field, with that spectrum's dispersion.", "check_against_measurements": {"summary": "Against measurements on dense films and bulk glasses of oxides and oxynitrides, this method's mean error, and its root-mean-square error in a change, were: density 1% low and 5% (45 cases); Young's modulus 18% low and 21% (29 cases); index 1% high and 3% (34 cases); dielectric constant κ 3% low and 37% (76 cases); Tauc gap 13% low and 23% (31 cases, and 1 with no value). Over amorphous materials of all sorts, they were 1% high and 2% for 50 bond lengths, and 1% high and 13% for 53 coordination numbers. No formation energy or thermal conductivity was compared.", "properties": {"density": {"bar": "met", "least_change_taken_as_resolved": "12%"}, "Young's modulus": {"bar": "missed, with an error in a change of 21% (23% among films), against a bar of 11% and 64% for predicting no change", "least_change_taken_as_resolved": "26%"}, "refractive index": {"bar": "missed, with an error in a change of 4.1% among films, against a bar of 3.5% and 19% for predicting no change", "least_change_taken_as_resolved": "7%"}, "dielectric constant κ": {"bar": "missed, with an error in a change of 37% (45% among films), against a bar of 15% and 90% for predicting no change", "least_change_taken_as_resolved": "57%"}, "Tauc gap": {"bar": "missed, with an error in a change of 23%, against a bar of 9% and 39% for predicting no change", "least_change_taken_as_resolved": "26%"}, "mean bond length": {"bar": "missed, with an error in a change of 2.7% among films, against a bar of 2% and 22% for predicting no change", "least_change_taken_as_resolved": "4%"}, "mean coordination number": {"bar": "missed, with an error in a change of 13% (15% among films), against a bar of 10% and 69% for predicting no change", "least_change_taken_as_resolved": "17%"}}}, "atoms_in_the_cell": {"O": 69, "Ta": 26, "Ti": 2}, "density_g_per_cm3": 7.301, "youngs_modulus_gpa": 108.258, "mean_coordination": 5.714, "mean_bond_length_angstrom": 1.972, "formation_energy_ev_per_atom": -3.036, "bulk_modulus_gpa": 84.626, "shear_modulus_gpa": 42.065, "failures": [], "structure_from_the_learned_potential": {"cubic_cell_side_angstrom": 11.067, "positions_angstrom": {"O": [[10.317, 5.663, 6.602], [2.579, 4.426, 10.63], [4.225, 8.038, 8.117], [9.018, 10.702, 8.862], [5.977, 4.508, 3.899], [3.335, 4.066, 5.211], [1.648, 6.529, 2.587], [2.847, 6.685, 10.041], [7.292, 10.2, 0.562], [2.513, 8.832, 3.738], [2.611, 1.785, 3.71], [4.712, 6.238, 0.588], [0.91, 2.535, 10.411], [9.512, 2.391, 6.861], [7.827, 8.742, 7.378], [2.097, 6.662, 7.558], [0.72, 3.542, 6.657], [6.456, 7.176, 9.035], [10.758, 8.433, 1.03], [4.55, 5.445, 8.643], [8.241, 9.056, 3.219], [1.016, 4.437, 1.403], [9.972, 5.454, 3.641], [6.863, 4.455, 9.633], [6.259, 6.606, 6.571], [5.64, 10.307, 7.718], [1.444, 6.499, 5.083], [8.31, 4.775, 7.547], [5.092, 1.402, 5.928], [9.685, 8.151, 5.723], [9.905, 0.271, 0.508], [2.794, 3.35, 8.484], [6.824, 4.184, 1.184], [9.423, 10.625, 5.909], [9.402, 0.281, 3.404], [9.307, 5.523, 10.627], [0.314, 10.082, 3.566], [9.744, 3.64, 1.055], [1.178, 4.065, 3.951], [4.329, 10.766, 3.763], [5.418, 8.789, 2.312], [7.733, 1.921, 10.633], [0.413, 1.989, 2.291], [0.592, 6.253, 11.029], [5.413, 8.851, 5.469], [9.634, 3.409, 9.473], [0.434, 9.129, 7.237], [5.899, 3.843, 6.651], [1.915, 9.049, 9.567], [3.609, 4.934, 2.314], [5.384, 2.136, 3.21], [7.546, 2.032, 5.06], [0.291, 1.467, 5.089], [2.646, 1.477, 6.6], [4.518, 8.909, 10.543], [10.634, 7.912, 3.544], [8.247, 7.793, 0.386], [2.359, 0.388, 10.279], [3.583, 2.243, 0.85], [9.932, 8.123, 9.096], [4.236, 1.384, 8.968], [9.58, 2.881, 3.896], [0.517, 4.843, 8.884], [6.857, 6.719, 2.336], [1.38, 10.316, 1.456], [3.997, 10.812, 1.255], [2.484, 8.092, 1.032], [4.125, 6.823, 4.09], [3.055, 10.035, 7.015]], "Ta": [[2.805, 2.24, 10.181], [9.979, 7.309, 10.785], [8.369, 0.223, 10.558], [0.047, 4.223, 10.741], [2.596, 5.182, 8.716], [9.586, 9.31, 7.562], [5.948, 8.425, 7.253], [4.792, 7.152, 9.912], [5.927, 2.83, 4.999], [2.482, 5.95, 0.865], [7.23, 8.566, 1.785], [10.899, 0.324, 2.145], [3.918, 1.232, 2.565], [10.709, 3.872, 2.786], [10.65, 6.544, 5.028], [2.801, 5.495, 4.088], [10.137, 4.029, 7.671], [4.216, 0.501, 7.34], [1.117, 8.501, 2.468], [5.736, 5.248, 2.197], [2.913, 9.862, 0.101], [9.477, 1.484, 5.211], [4.392, 8.909, 3.894], [2.163, 8.585, 7.838], [1.817, 2.619, 5.428], [6.507, 5.187, 7.783]], "Ti": [[9.727, 9.486, 4.295], [8.038, 3.88, 10.762]]}}, "structure_relaxed_by_dft": {"cubic_cell_side_angstrom": 11.032, "positions_angstrom": {"O": [[10.293, 5.636, 6.601], [2.583, 4.404, 10.583], [4.21, 8.002, 8.104], [8.986, 10.676, 8.815], [5.967, 4.525, 3.921], [3.362, 4.028, 5.206], [1.638, 6.498, 2.592], [2.837, 6.665, 10.0], [7.242, 10.181, 0.552], [2.498, 8.804, 3.757], [2.602, 1.779, 3.699], [4.664, 6.203, 0.602], [0.892, 2.524, 10.374], [9.476, 2.364, 6.856], [7.817, 8.697, 7.348], [2.079, 6.644, 7.52], [0.724, 3.528, 6.655], [6.445, 7.148, 9.0], [10.743, 8.421, 1.029], [4.534, 5.423, 8.605], [8.199, 9.034, 3.207], [1.026, 4.408, 1.403], [9.92, 5.434, 3.629], [6.841, 4.463, 9.62], [6.226, 6.574, 6.528], [5.639, 10.268, 7.718], [1.444, 6.482, 5.083], [8.278, 4.748, 7.516], [5.086, 1.375, 5.893], [9.676, 8.121, 5.725], [9.867, 0.268, 0.495], [2.765, 3.326, 8.438], [6.782, 4.162, 1.192], [9.368, 10.588, 5.882], [9.376, 0.284, 3.388], [9.29, 5.512, 10.589], [0.312, 10.046, 3.563], [9.691, 3.644, 1.07], [1.18, 4.057, 3.962], [4.317, 10.746, 3.744], [5.379, 8.76, 2.296], [7.675, 1.929, 10.593], [0.412, 1.993, 2.281], [0.609, 6.237, 11.002], [5.421, 8.833, 5.452], [9.588, 3.389, 9.462], [0.449, 9.151, 7.197], [5.855, 3.808, 6.665], [1.945, 9.035, 9.524], [3.587, 4.89, 2.322], [5.38, 2.164, 3.179], [7.512, 2.029, 5.051], [0.281, 1.449, 5.095], [2.634, 1.446, 6.594], [4.528, 8.882, 10.527], [10.589, 7.874, 3.538], [8.226, 7.796, 0.353], [2.348, 0.392, 10.247], [3.572, 2.259, 0.843], [9.931, 8.096, 9.045], [4.241, 1.392, 8.94], [9.541, 2.872, 3.886], [0.513, 4.832, 8.867], [6.839, 6.702, 2.296], [1.412, 10.288, 1.468], [4.034, 10.8, 1.223], [2.491, 8.051, 1.039], [4.121, 6.801, 4.058], [3.084, 9.981, 6.943]], "Ta": [[2.792, 2.247, 10.141], [9.955, 7.298, 10.741], [8.325, 0.23, 10.508], [0.049, 4.221, 10.712], [2.579, 5.163, 8.671], [9.57, 9.299, 7.53], [5.945, 8.397, 7.237], [4.771, 7.128, 9.882], [5.89, 2.844, 4.991], [2.483, 5.928, 0.871], [7.192, 8.556, 1.757], [10.872, 0.323, 2.124], [3.917, 1.241, 2.546], [10.67, 3.861, 2.779], [10.61, 6.514, 5.022], [2.789, 5.461, 4.096], [10.094, 4.0, 7.655], [4.218, 0.5, 7.314], [1.113, 8.465, 2.475], [5.703, 5.235, 2.205], [2.911, 9.838, 0.104], [9.419, 1.469, 5.193], [4.38, 8.886, 3.893], [2.169, 8.563, 7.787], [1.804, 2.589, 5.415], [6.477, 5.177, 7.766]], "Ti": [[9.686, 9.453, 4.273], [8.007, 3.849, 10.744]]}}, "run_times": ["melt and quench on the learned potential PET-MAD-S 1.6 (with VASP's single points, to correct its pressure), 6 runs (97 to 100 atoms): 4,490 to 9,214 s each on 4 vCPUs (AMD EPYC, Intel Xeon).", "r²SCAN+rVV10 relaxation in VASP, 6 runs (97 to 100 atoms): 540 to 2,455 s each on 16 vCPUs (AMD EPYC, Intel Xeon).", "r²SCAN response to a field in VASP, 4 runs (97 to 100 atoms): 1,569 to 3,670 s each on 16 vCPUs (AMD EPYC).", "r²SCAN+rVV10 force constants in VASP, 4 runs (97 to 100 atoms): 611 to 1,099 s each on 16 vCPUs (AMD EPYC).", "r²SCAN+rVV10 elastic constants in VASP, 6 runs (97 to 100 atoms): 889 to 1,418 s each on 16 vCPUs (AMD EPYC, Intel Xeon).", "HSE06 levels in VASP, 4 runs (97 to 100 atoms): 264 to 354 s each on 16 vCPUs (AMD EPYC, Intel Xeon).", "r²SCAN optical spectrum in VASP, 4 runs (97 to 100 atoms): 375 to 970 s each on 16 vCPUs (AMD EPYC)."]}